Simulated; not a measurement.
{"material": "amorphous Fe₈₂P₁₃Zr₅", "nominal_atomic_percent": {"Fe": 82.0, "P": 13.0, "Zr": 5.0}, "how_its_cells_were_made": "The learned potential PET-OMat-S 1.0 cooled 4 melts of about 100 atoms (starting temperature 1600 K) at 17 to 18 K/ps, with its pressure corrected to DFT's, to 45% of their starting temperature, and then to 300 K in a few ps. VASP, in r²SCAN at one k-point, with collinear spin from a ferromagnetic start, then relaxed each glass's atoms and volume at 0 K. So fast a quench leaves more disorder than a real glass has, and the composition may really crystallise or unmix.", "cell": "Number 2 of 4. One cell's values scatter about the glass's.", "atoms_in_the_cell": {"Fe": 80, "P": 12, "Zr": 5}, "structure": {"method": "A learned potential's quench, relaxed in r²SCAN by VASP.", "cubic_cell_side_angstrom": 10.693, "positions_angstrom": {"Fe": [[8.11, 6.04, 7.02], [5.06, 4.41, 10.69], [0.67, 5.33, 0.7], [1.16, 7.72, 5.52], [9.1, 4.14, 5.8], [2.9, 1.19, 3.59], [5.42, 2.49, 6.5], [7.9, 2.4, 7.47], [8.65, 9.22, 1.57], [10.4, 8.87, 10.28], [3.25, 5.78, 1.84], [7.26, 0.26, 8.78], [7.55, 2.26, 4.6], [5.08, 9.98, 10.03], [5.85, 5.15, 2.11], [6.82, 0.12, 3.11], [9.82, 2.71, 3.69], [4.57, 0.58, 1.75], [6.39, 2.56, 1.97], [0.84, 0.16, 9.73], [10.42, 10.02, 5.54], [4.72, 5.2, 6.41], [2.7, 6.43, 7.6], [9.3, 8.04, 6.14], [5.24, 7.19, 0.12], [0.75, 6.74, 9.39], [0.13, 8.65, 3.43], [8.38, 8.68, 3.9], [7.08, 6.56, 9.3], [0.22, 3.15, 7.26], [0.63, 4.23, 4.98], [2.08, 9.97, 4.9], [1.62, 3.36, 2.85], [3.42, 3.38, 4.73], [7.3, 6.97, 1.48], [0.77, 8.72, 7.79], [2.96, 6.14, 10.17], [6.8, 0.5, 0.55], [9.8, 1.76, 8.76], [4.45, 10.28, 5.67], [4.05, 3.19, 2.3], [3.05, 10.51, 8.31], [2.14, 1.58, 1.22], [5.86, 3.83, 4.22], [1.36, 4.45, 9.02], [0.92, 0.63, 7.29], [2.11, 2.12, 9.06], [9.45, 6.79, 2.47], [9.03, 0.3, 10.41], [4.18, 9.67, 3.39], [1.08, 6.14, 3.15], [1.24, 7.62, 1.13], [8.59, 1.41, 2.03], [5.76, 2.12, 8.92], [8.03, 4.29, 2.92], [2.46, 5.77, 5.07], [2.58, 7.86, 3.34], [4.11, 7.6, 5.24], [9.9, 6.24, 4.74], [4.24, 2.08, 10.65], [9.44, 10.05, 8.07], [1.28, 1.91, 5.18], [6.1, 9.13, 1.56], [2.57, 3.84, 0.37], [2.48, 8.56, 9.67], [2.41, 3.97, 6.83], [0.44, 0.76, 3.27], [7.77, 2.55, 10.3], [6.46, 4.32, 8.5], [0.25, 5.85, 7.0], [5.05, 7.39, 2.74], [7.56, 8.81, 10.11], [9.29, 6.79, 0.13], [3.23, 1.57, 6.54], [9.41, 7.46, 8.56], [9.65, 1.6, 6.0], [3.66, 8.58, 1.11], [3.83, 3.83, 8.69], [2.01, 9.96, 2.09], [5.15, 1.53, 4.16]], "P": [[2.84, 8.75, 6.79], [3.02, 10.66, 10.64], [10.27, 4.6, 2.58], [4.41, 5.53, 3.95], [7.65, 8.42, 7.68], [10.65, 0.02, 1.21], [8.95, 0.38, 4.08], [4.81, 5.93, 8.77], [6.91, 4.21, 6.23], [6.02, 8.83, 4.43], [5.17, 0.33, 7.67], [7.43, 4.83, 0.29]], "Zr": [[9.29, 4.64, 9.01], [10.55, 2.69, 0.6], [7.28, 10.49, 6.04], [5.15, 8.32, 7.88], [6.96, 6.38, 4.55]]}}, "density": {"method": "The volume that VASP's r²SCAN gave after the learned potential's quench.", "known_error": "Against 31 measured amorphous metals it was 3% high on average, and its root-mean-square error in a change was 9%.", "g_per_cm3": 7.19}}